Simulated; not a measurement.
{"formula": "Ba5Sb3", "space_group": "P6_3/mcm", "property": "Mössbauer parameters", "of": {"nucleus": "121Sb"}, "method": {"name": "r²SCAN+rVV10", "program": "dft", "known_error": "In our tests its isomer shifts missed 16 measured ones by 0.5 mm/s on average, and its quadrupole couplings missed 83 measured ones of various elements, three of them Sb's, by 10% in the median."}, "notes": ["The parameters are for atoms at rest. Velocities are for the γ ray of 37.13 keV. The coupling is eQVzz, for the ground level's tabulated quadrupole moment Q of −543 mb (Stone, IAEA, INDC(NDS)-0833, 2021).", "The hyperfine field rests on the calculated magnetic order, leaves out its orbital and dipolar parts, and isn't given as a value. At Sb in Pd₂MnSb it was 15% too large (Phys. Rev. C 13, OSTI 7362589).", "The isomer shift is against InSb, from the density at the nucleus by a straight line that is fitted to the measured shifts of 16 sites. In our tests that line put InSb itself at +0.47 mm/s, and not at zero. How well it ranks similar crystals hasn't been tested.", "Spin–orbit coupling is left out, which can move the gradients at and beside Sb. In our tests it moved some heavy elements' by next to nothing, and Bi's in Bi₂Se₃ by over half.", "The gradients are those of the magnetic state, whose order, uneven filling of the orbitals or slight distortion can give a site a gradient or an asymmetry that the structure's symmetry forbids.", "The remaining notes are on the crystal's structure and ground state.", "r²SCAN+rVV10 can choose the wrong magnetic order, or give one to a crystal that really has none."], "caution": "The crystal's structure or ground state is in some doubt; see the notes after the results.", "values": {"sites": {"Sb": {"isomer_shift_mm_per_s": 1.06, "quadrupole_coupling_mm_per_s": -3.07, "Vzz_1e21_V_per_m2": 7.0, "asymmetry": 0.39, "Vzz_axis": "along c", "contact_hyperfine_field_T": null}}}, "structure": {"cell": {"a": 10.052, "c": 7.751}, "sites": [["Ba", "4d", "1/3", "2/3", 0], ["Ba", "6g", 0.2559, 0, 0.25], ["Sb", "6g", 0.6096, 0, 0.25]], "relaxed_in": "r²SCAN+rVV10", "starting_structure": "a calculated one from the Materials Project"}, "ground_state": {"method": "r²SCAN+rVV10", "program": "dft", "energy_above_hull_meV_per_atom": 0, "magnetic_order": "ferromagnetic", "kind_of_order_is_decided_in_this_method": false}, "notes_on_the_results": {"notes": ["At Sb the calculation gives a contact hyperfine field of +2.0 T, counted as positive along the crystal's net spin moment.", "By Löwdin's projections, Sb's valence shell holds 1.54 s and 3.96 p electrons, of which the p orbital along the axis of Vzz holds 1.31 electrons, and the two across it 1.33 each on average. These counts move charge from anions to cations, so they compare only between sites with like neighbours, and to about 0.03 electron. In our tests an imbalance of under 0.2 electron followed the gradient poorly. In a few test crystals an s electron was worth about −19 mm/s of shift, and a p electron +1.", "The remaining notes are on the crystal's structure and ground state.", "The magnetic order is undecided, since a rougher run with opposed spins, which are slight within the atomic spheres, ended near or below parallel spins and wasn't followed up.", "In r²SCAN+rVV10, a gap as narrow as this crystal's is often half the real one, or less."]}, "run_times": {"this_property": ["r²SCAN+rVV10 single point with electric field gradients (16 atoms, 80 k-points, spin-polarised): 38 s on 16 vCPUs (AMD EPYC).", "r²SCAN+rVV10 single point (16 atoms, 80 k-points, spin-polarised): 34 s on 16 vCPUs (AMD EPYC).", "Together these used 19 vCPU-minutes."]}}